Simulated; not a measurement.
{"material": "amorphous Si₈₅N₁₅ at 2.255 g/cm³", "nominal_atomic_percent": {"N": 15.0, "Si": 85.0}, "how_its_cells_were_made": "Learned potentials (NEPs) cooled 6 melts of about 100 atoms (starting temperature 2600 to 3200 K) at 4.5 to 85 K/ps, at the stated density. Of several coolings of each, the amorphous one of lowest energy was annealed by the learned potential PET-MAD. The amorphous ones were 6 from NEP89. VASP, in r²SCAN+rVV10 without spin, then relaxed each glass's atoms at 0 K. Springs hindered gas molecules from forming while it was hot. The density is an input. So fast a quench leaves far more dangling bonds than a real film has, and the composition may really crystallise or unmix.", "cell": "Number 2 of 6. One cell's values scatter about the glass's.", "atoms_in_the_cell": {"N": 14, "Si": 83}, "structure": {"method": "A learned potential's quench, last relaxed in r²SCAN+rVV10 by our DFT code.", "cubic_cell_side_angstrom": 12.3, "positions_angstrom": {"N": [[9.32, 1.09, 8.96], [0.36, 10.07, 5.31], [9.26, 1.74, 11.91], [0.36, 7.03, 5.2], [9.43, 11.37, 10.78], [10.99, 8.78, 6.6], [2.51, 5.6, 6.41], [5.3, 8.57, 6.33], [3.75, 10.03, 8.33], [3.62, 2.12, 7.66], [11.62, 1.15, 10.58], [11.18, 8.81, 3.46], [0.28, 4.17, 5.37], [2.47, 8.36, 6.98]], "Si": [[8.44, 9.92, 2.07], [6.03, 2.49, 11.94], [9.95, 11.67, 5.24], [6.31, 7.51, 11.28], [0.2, 1.41, 12.13], [1.92, 8.95, 11.04], [7.07, 2.74, 7.13], [7.76, 0.47, 8.37], [7.46, 6.64, 4.22], [8.79, 4.85, 10.62], [3.92, 3.08, 0.65], [8.44, 3.58, 1.95], [2.38, 6.63, 11.13], [5.84, 1.23, 9.91], [3.17, 3.26, 2.88], [8.66, 7.19, 11.13], [11.81, 5.57, 4.61], [12.14, 9.4, 9.9], [11.96, 5.68, 8.46], [9.69, 3.47, 12.26], [7.13, 11.91, 1.8], [4.14, 8.46, 7.64], [2.43, 3.64, 10.1], [0.41, 11.12, 8.44], [7.28, 6.76, 8.04], [12.28, 5.62, 2.21], [2.51, 1.79, 11.59], [10.65, 10.34, 11.56], [4.56, 4.7, 9.6], [0.67, 5.14, 10.63], [5.99, 9.97, 5.51], [2.04, 7.17, 5.77], [1.47, 1.03, 5.87], [10.23, 1.73, 5.48], [8.94, 3.35, 4.23], [5.17, 6.91, 9.21], [11.02, 8.0, 8.2], [8.35, 4.83, 7.24], [1.25, 9.57, 0.95], [1.19, 4.53, 6.88], [3.83, 10.23, 10.07], [4.14, 5.45, 5.65], [6.91, 8.88, 3.56], [3.47, 10.09, 1.79], [5.99, 6.93, 6.11], [9.36, 5.47, 5.16], [3.46, 6.94, 3.94], [4.07, 0.08, 10.99], [1.75, 11.07, 5.3], [8.82, 8.32, 9.06], [5.16, 11.23, 0.49], [10.41, 2.03, 7.94], [4.71, 11.94, 4.92], [6.96, 5.37, 2.31], [9.88, 0.76, 10.59], [4.81, 8.28, 2.58], [8.11, 10.64, 9.77], [11.96, 3.97, 0.3], [11.47, 10.5, 6.58], [7.71, 11.57, 6.08], [2.91, 11.69, 3.42], [10.5, 10.48, 3.11], [6.82, 2.61, 4.8], [1.96, 2.59, 8.08], [6.03, 9.87, 11.02], [5.49, 6.61, 0.98], [0.11, 1.16, 8.93], [2.32, 5.46, 2.52], [6.46, 4.55, 10.99], [4.61, 3.35, 4.71], [3.71, 1.57, 6.01], [11.92, 11.41, 1.02], [0.04, 2.5, 4.83], [10.08, 4.3, 8.65], [2.29, 10.1, 7.35], [11.86, 8.56, 5.06], [6.75, 0.36, 4.12], [1.67, 1.51, 3.33], [11.7, 8.04, 1.92], [7.87, 1.6, 0.72], [3.52, 5.45, 0.49], [5.07, 2.8, 8.38], [9.71, 8.57, 0.5]]}}, "density": {"method": "It's an input.", "g_per_cm3": 2.25}, "pressure": {"method": "The static pressure at that density, in r²SCAN+rVV10 by our DFT code.", "known_error": "It was within 1.5 GPa of VASP's in 19 films. It depends on the quench, and isn't a prediction of a deposited film's stress.", "gpa": -3.9}, "thermal_conductivity": {"method": "Calculated by the harmonic theory of Allen and Feldman, in r²SCAN+rVV10 without spin, by our plane-wave PAW DFT code. That relaxed the cell's atoms again at its volume, to 0.003 eV/Å, and found its force constants by perturbation theory, at 500 eV and the k-point (¼, ¼, ¼). They were interpolated to 4×4×4 wavevectors. The long-ranged forces of the Born charges are left out in this cell, where the filled and empty levels at that k-point, which may be a defect's, lie within 0.5 eV, and the levels there are smeared by 0.05 eV. A mode's diffusivity sums its couplings to the others by the heat flux, and we gave that sum's delta function a Gaussian's standard deviation of 1.2 meV, which is four spacings of the lower half of the modes. The modes have Bose–Einstein statistics, and the structure is frozen at every temperature. Anharmonicity, the long free paths of sound waves, any electrons' heat and a film's interfaces are left out.", "known_error": "It failed its check, and can read far too low. For 17 films of silicon nitride, silicon and carbon at room temperature, it gave a median 0.7 of the measured value, and 0.4 to 1.0 for eight in ten. It told them apart no better than one constant does. Hydrogenated silicon came out at a third of the measured value, and a bulk diamond-like carbon at under a tenth. Three carbon films read 0.8 to 1.5 at room temperature, and 0.4 to 0.9 at 100 K.", "cautions": ["Some of these results are doubtful; see the notes after them."], "at_300_k_w_per_m_k": 0.739, "along_x_y_and_z_at_300_k_w_per_m_k": [0.745, 0.794, 0.678], "by_temperature_w_per_m_k": {"100 K": 0.439, "150 K": 0.582, "200 K": 0.662, "250 K": 0.71, "300 K": 0.739, "400 K": 0.771, "500 K": 0.787, "600 K": 0.797}, "notes_on_the_results": {"cautions": ["In this cell, halving or doubling the Gaussian changes the value at 300 K by 10%.", "In this cell, halving or doubling the Gaussian changes the value at 100 K by 17%."]}}, "run_times": ["r²SCAN+rVV10 relaxation, perturbation theory and Allen–Feldman sums in our DFT code (97 atoms): 690 s on 16 vCPUs (AMD EPYC)."]}